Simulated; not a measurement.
{"formula": "LiAsSe2", "space_group": "Cc", "property": "point defect", "of": {"defect": "interstitial H"}, "method": {"name": "HSE06 supercell at one k-point, with the atoms held where r²SCAN left them after a search in PBEsol, and corrected for its size", "program": "VASP 6.6.1, with our DFT code for the band gap and the permittivities, and pydefect 0.10.1 for the correction", "known_error": "Hydrogen's levels were 0.09 eV from measured ones on average in eight semiconductors."}, "notes": ["Charges from +1 to −1 were calculated, in a supercell of 48 atoms whose images lie 10.7 Å apart. There, at one mean-value k-point, away from Γ, VASP relaxed twelve defect structures with PBEsol, and then, with r²SCAN, the best at each charge that the defect held. A relaxation stops, often at its first step in the second functional, once it is predicted to gain under 4 meV more in the first or 8 meV in the second, and that gain is counted. One that runs out of steps may have up to 50 meV left. The size correction (after Kumagai and Oba) uses a static permittivity of 10.9 to 18.7 by axis.", "Only its likeliest places were calculated, so a lower one may have been missed. Only the nearest neighbours are listed, so longer bonds may be left out."], "caution": "The crystal's structure or ground state is in some doubt; see the notes after the results.", "values": {"host_band_gap_eV": 1.28, "stable_charges": [1, -1], "transition_levels": [{"charges": "+1/-1", "above_valence_band_eV": 1.03, "below_conduction_band_eV": 0.25}]}, "structure": {"cell": {"a": 12.48, "b": 5.612, "c": 5.637, "beta": 112.72}, "sites": [["Li", "4a", 0, 0.2323, 0], ["As", "4a", 0.2155, 0.283, 0.6711], ["Se", "4a", 0.0136, 0.2634, 0.5193], ["Se", "4a", 0.2574, 0.2869, 0.2768]], "relaxed_in": "r²SCAN", "starting_structure": "a measured one from the Crystallography Open Database"}, "ground_state": {"method": "r²SCAN", "program": "our DFT code", "energy_above_hull_meV_per_atom": 0, "magnetic_order": "none"}, "notes_on_the_results": {"notes": ["VASP then ran HSE06 on three of the defect's structures and on the perfect cell, with the atoms held. Those are the states that were stable in r²SCAN or might become so, and the hybrid hasn't tested any other charge. The valence-band top is the perfect cell's highest level, moved by r²SCAN's step from its k-point to the true top, and the gap of 1.3 eV is HSE06's by our DFT code.", "As the Fermi level rises through the gap, the defect's charge goes from +1 to −1. (+1/−1) lies 1.03 eV above the valence-band top and 0.25 eV below the conduction-band bottom. It takes more than one electron at once (negative U), and there the charge 0 lies 0.23 eV higher by a hydrogen-like estimate.", "Counting from the valence-band top, the study from r²SCAN's energies, in the same gap, has (+1/−1) at 0.92 eV.", "At a charge of +1, it has 1 Se at 1.57 Å. At a charge of −1, it has 1 As at 1.60 Å.", "The remaining notes are on the crystal's structure and ground state.", "Learned potentials relaxed some other structures of this formula and put them higher, and DFT didn't calculate them, so one may still be lower.", "At its size, the gap in r²SCAN is typically 20 to 40% too narrow, by our tests, and can be under half the real one."]}, "run_times": {"this_property": ["Our DFT code, r²SCAN single point (8 atoms, 48 k-points): 11 s on 4 vCPUs (AMD EPYC).", "Our DFT code, HSE06 single point with band energies (8 atoms, 100 k-points, bands at 3 k-points): 2.2 min on 16 vCPUs (AMD EPYC).", "Our DFT code, r²SCAN single point with band energies (8 atoms, 5×5×5 k-mesh, bands at 4 k-points): 14 s on 4 vCPUs (AMD EPYC).", "Our DFT code, r²SCAN DFPT Γ-point phonons, permittivity and Born charges with their ground state (8 atoms, 128 k-points, 432-point k-mesh for the density and further k-points of its own for the field's response): 2.6 min on 16 vCPUs (AMD EPYC).", "pydefect, finite-size charge corrections, 14 runs: 2 to 4 s each on 4 vCPUs (AMD EPYC), summing to 50 s.", "Its runs, timed or not, include those on the perfect crystal, and the semilocal search for the defect's structures."]}}